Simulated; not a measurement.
{"formula": "CuInZrS3", "space_group": "P2_1/m", "property": "relaxed structure and formation energy", "method": {"name": "r²SCAN", "program": "dft", "known_error": "On compounds other than oxides and halides in our tests, it missed measured formation enthalpies by 0.06 eV per atom and volumes by 1.6% on average. Its competing phases and elements may have used any of our builds. Put on one zero, their energies agreed within 0.13 meV per atom in nine of ten, but about one magnetic run in fifty ended in another state."}, "notes": ["A learned potential took the relaxation's first steps, and DFT finished it. No distortion of lower symmetry was looked for, except any that an order of spins or orbitals brings, so the crystal may be unstable against one.", "The hull is built from a list of measured and predicted phases of these elements, in the same method. Most of those were relaxed by a learned potential and then loosely by DFT, which in a few left the potential's cell as it was.", "In our tests the cohesive energies of 22 transition metals missed by 0.4 eV per atom on average, and a compound carries its elements' errors in proportion.", "A label such as S1 counts that element's sites, in the structure's order.", "Our list of phases has no other structure of this formula, so none was compared.", "r²SCAN puts Cu's and Ag's filled d levels too high, so such a compound's gap is typically 0.6 to 1.1 eV too narrow, and can close."], "caution": "Some of these results are doubtful; see the notes after them.", "structure": {"cell": {"a": 8.5, "b": 3.725, "c": 8.934, "beta": 110.17}, "sites": [["Cu", "2e", 0.0817, 0.25, 0.1022], ["In", "2e", 0.2173, 0.25, 0.75], ["Zr", "2e", 0.6847, 0.25, 0.6633], ["S", "2e", 0.1203, 0.25, 0.3695], ["S", "2e", 0.534, 0.25, 0.3476], ["S", "2e", 0.7865, 0.25, 0.9619]], "relaxed_in": "r²SCAN", "before_relaxation": {"source": "a calculated one from the Alexandria database", "space_group": "P2_1/m", "cell": {"a": 8.548, "b": 3.734, "c": 9.014, "beta": 110.47}, "sites": [["Cu", "2e", 0.083, 0.25, 0.103], ["In", "2e", 0.2146, 0.25, 0.7487], ["Zr", "2e", 0.6838, 0.25, 0.6635], ["S", "2e", 0.1205, 0.25, 0.3697], ["S", "2e", 0.5349, 0.25, 0.3482], ["S", "2e", 0.7854, 0.25, 0.9624]]}}, "values": {"formation_energy_eV_per_atom": -1.095, "energy_above_hull_meV_per_atom": 43, "cohesive_energy_eV_per_atom": 4.57, "band_gap_eV": 0.64, "gap_is_direct": false, "least_direct_gap_eV": 0.69, "density_g_per_cm3": 4.58, "volume_Å3_per_atom": 22.13, "magnetic_order": "none", "dimensions_of_bonding": 3, "is_polar": false, "nearest_neighbours_Å": {"Cu–S": 2.3, "Zr–S": 2.5, "In–S": 3.16}, "neighbours": {"Cu": "4 S (1 at 2.30, 2 at 2.34 and 1 at 2.39 Å), 2 Cu at 2.64 Å and 2 Zr at 2.99 Å [CuS₄ tetrahedron, angles 105 to 112°]", "In": "7 S at 3.16 to 3.28 Å, 3 Cu (1 at 3.71 and 2 at 3.74 Å) and 2 In at 3.73 Å", "Zr": "6 S at 2.50 to 2.67 Å, 2 Cu at 2.99 Å and 2 Zr at 3.73 Å [ZrS₆ octahedron, angles 83 to 97°]", "S1": "1 Cu at 2.30 Å, 2 Zr at 2.58 Å and 3 In (1 at 3.21 and 2 at 3.28 Å)", "S2": "3 Zr (2 at 2.61 and 1 at 2.67 Å) and 2 In at 3.16 Å", "S3": "3 Cu (2 at 2.34 and 1 at 2.39 Å), 1 Zr at 2.50 Å and 2 In at 3.19 Å"}, "lowest_mixture_of_other_formulas": [{"formula": "CuZr2S4", "space_group": "Fd-3m", "share_of_atoms": 0.583, "formation_energy_eV_per_atom": -1.546, "structure_is_from": "the Materials Project"}, {"formula": "InS", "space_group": "P6_3/mmc", "share_of_atoms": 0.333, "formation_energy_eV_per_atom": -0.707, "structure_is_by_analogy": true}, {"formula": "Cu", "share_of_atoms": 0.083}], "energy_above_that_mixture_meV_per_atom": 43}, "notes_on_the_results": {"notes": ["With a gap as narrow as this crystal's, r²SCAN can put the wrong valley lowest, as it does in Ge.", "Through its 4 S, Cu shares edges with 2 Cu, 3 In and 2 Zr, and corners with 2 Cu (Cu–S–Cu 105°), 3 In and 1 Zr. Through its 7 S, In shares faces with 2 In, edges with 3 Cu, 2 In and 4 Zr, and corners with 3 Cu and 6 Zr. Through its 6 S, Zr shares edges with 2 Cu, 4 In and 4 Zr, and corners with 1 Cu and 6 In.", "The formation energy is relative to fcc Cu, tetragonal In, ω-Zr (lower in r²SCAN than its usual form) and orthorhombic S₈.", "The InS in the mixture lies 5 meV per atom below a measured form, which is in space group Pnnm (COD 1540925).", "No moments survive from a start with parallel spins.", "The band gap is indirect, from the zone-boundary point k = (0.5, 0, −0.5) to the zone-boundary point k = (0.5, 0, 0). The least direct gap lies at the zone-boundary point k = (0.5, 0, −0.5). Here k is in the reciprocal axes of the conventional cell."]}, "run_times": {"relaxation_and_ground_state": ["The learned potential PET-MAD, first guess at the structure, which DFT may not use (12 atoms): 14 s on 4 vCPUs (AMD EPYC).", "r²SCAN single point (12 atoms, 36 k-points, spin-polarised): 14 s on 4 vCPUs (AMD EPYC).", "r²SCAN single point (12 atoms, 192 k-points): 9 s on 16 vCPUs (AMD EPYC).", "r²SCAN relaxation, 2 runs (12 atoms): 11 s (144 k-points, 2 steps) and 13 s (72 k-points, 8 steps) on 16 vCPUs (AMD EPYC).", "r²SCAN single point with band energies (12 atoms, 100 k-points, bands at 162 k-points): 13 s on 16 vCPUs (AMD EPYC).", "r²SCAN single point with band energies (12 atoms, 100 k-points, bands at 22 k-points): 16 s on 4 vCPUs (AMD EPYC).", "Together these used 15 vCPU-minutes."]}}